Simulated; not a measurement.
{"formula": "GeSbTe3", "space_group": "R-3", "property": "spin–orbit splittings at the band edges", "method": {"name": "r²SCAN with spin–orbit coupling", "program": "dft", "known_error": "In our tests on 11 semiconductors with no atom heavier than tellurium, r²SCAN's split-off energies were typically 5% under the measured ones (in Carrier and Wei, arXiv:cond-mat/0403409), while its gaps are usually too narrow, and its spin splittings have had only one test against measurement (Sakano et al., arXiv:1205.3005)."}, "notes": ["The bands, and so the gap, were made self-consistent with spin–orbit coupling, with no atom moved.", "The crystal has an inversion, which with time reversal keeps every level twofold, so no band's spins are split.", "Coordinates of k are in the reciprocal axes of the conventional cell.", "The remaining notes are on the crystal's structure and ground state.", "The ground state's two gaps alone don't show whether spin–orbit coupling has inverted the bands.", "Without spin–orbit coupling, a narrow gap in r²SCAN+rVV10 of a compound of Sb, Te, Hg or Tl can be too wide as well as too narrow.", "With spin–orbit coupling a gap in r²SCAN+rVV10 is usually too narrow, unless the bands are inverted, so it needn't be nearer the real one than the gap without."], "caution": "Some of these results are doubtful; see the notes after them.", "structure": {"cell": {"a": 7.269, "c": 21.449}, "sites": [["Ge", "6c", 0, 0, 0.056], ["Sb", "6c", 0, 0, 0.3337], ["Te", "18f", 0.0024, 0.3421, 0.9079]], "relaxed_in": "r²SCAN+rVV10", "starting_structure": "a guess, made by putting other elements into another crystal's structure, and relaxing or resizing it with learned potentials"}, "values": {"r²SCAN_gap_without_the_coupling_eV": 0.37, "r²SCAN_gap_with_the_coupling_eV": 0.21, "valence_top_at": "zone-boundary point k = (0, 0, 1.5)", "conduction_bottom_at": "zone-boundary point k = (0, 0, 1.5)", "valence_spin_splitting_meV": 0, "valence_spin_splitting_coefficient_α_eV_Å": 0, "conduction_spin_splitting_meV": 0, "conduction_spin_splitting_coefficient_α_eV_Å": 0}, "ground_state": {"method": "r²SCAN+rVV10", "program": "dft", "energy_above_hull_meV_per_atom": 0, "magnetic_order": "none"}, "notes_on_the_results": {"notes": ["In so narrow a gap the coupling may have inverted the bands, which this calculation doesn't check.", "Without the coupling, neither edge is a threefold level that lies clear of the other bands, so no split-off energy is given.", "The remaining notes are on the crystal's structure and ground state.", "An estimate puts this formula's other structure higher. It rests on a stored DFT result in the DFT code's r²SCAN+D4, shifted by a fit to the scale of the DFT code's r²SCAN+rVV10. Only the shift depends on a structure that a learned potential relaxed."]}, "run_times": {"this_property": ["r²SCAN single point, 2 runs (10 atoms): 7 s (32 k-points) and 13 s (5×5×5 k-mesh) on 4 vCPUs (AMD EPYC).", "r²SCAN single point with band energies (10 atoms, 81 k-points, bands at 90 k-points): 9 s on 16 vCPUs (AMD EPYC).", "r²SCAN single point with band energies, 5 runs (10 atoms, 81 k-points): from 15 s (bands at 14 k-points) to 22 s (bands at 38 k-points) on 4 vCPUs (AMD EPYC), summing to 95 s.", "r²SCAN+SOC single point with band energies (10 atoms, 4×4×4 k-mesh, with a search for the band edges): 2.4 min on 16 vCPUs (AMD EPYC).", "Together these used 48 vCPU-minutes."]}}